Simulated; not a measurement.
{"material": "amorphous Si₆₁Al₃₀Ge₉ oxide", "family": "silicate glasses and oxynitrides", "design": {"base": "Si", "second": "Al", "second_percent": 30, "third": "Ge", "third_percent": 9, "fourth": null, "fourth_percent": 0, "nitrogen": 0}, "nominal_atomic_percent": {"Al": 10.53, "Ge": 3.16, "O": 64.91, "Si": 21.4}, "method": "One cell of this glass, which learned potentials quenched from the melt and DFT then relaxed. One cell's values scatter about the glass's. Springs kept the hot anions from pairing. So fast a quench leaves more disorder than a real glass has, and the composition may really crystallise or unmix. VASP then calculated the cells in r²SCAN+rVV10 at one k-point, without spin. A cell counts as relaxed if no force is over 0.15 eV/Å. A learned potential proposes how the ions follow a strain or a field, and directions in which it slides are pinned. That can leave one cell's modulus a fifth too high. The moduli are Voigt's averages, an upper bound. Neighbours are counted within 1.32 times the cation's usual distance to its three nearest anions, and their means are over the cations. The mean bond length averages each kind of bond's median. The formation energy is from the elements' crystals and molecules, whose runs had their own cutoff and k-meshes, with no correction. The electrons' responses are plain r²SCAN's. The spectrum is of independent electrons on a finer mesh, with the empty bands raised by HSE06's shift. Tauc's line is fitted where α is 30,000 to 200,000 per cm, and no gap is given where it ends well below the cells' lowest transitions. The index is at 633 nm, from ε∞ in a finite field, with that spectrum's dispersion.", "check_against_measurements": {"summary": "Against measurements on dense films and bulk glasses of oxides and oxynitrides, this method's mean error, and its root-mean-square error in a change, were: density 1% low and 5% (45 cases); Young's modulus 18% low and 21% (29 cases); index 1% high and 3% (34 cases); dielectric constant κ 3% low and 37% (76 cases); Tauc gap 13% low and 23% (31 cases, and 1 with no value). Over amorphous materials of all sorts, they were 1% high and 2% for 50 bond lengths, and 1% high and 13% for 53 coordination numbers. No formation energy or thermal conductivity was compared.", "properties": {"density": {"bar": "met", "least_change_taken_as_resolved": "12%"}, "Young's modulus": {"bar": "missed, with an error in a change of 21% (23% among films), against a bar of 11% and 64% for predicting no change", "least_change_taken_as_resolved": "26%"}, "refractive index": {"bar": "missed, with an error in a change of 4.1% among films, against a bar of 3.5% and 19% for predicting no change", "least_change_taken_as_resolved": "7%"}, "dielectric constant κ": {"bar": "missed, with an error in a change of 37% (45% among films), against a bar of 15% and 90% for predicting no change", "least_change_taken_as_resolved": "45%"}, "Tauc gap": {"bar": "missed, with an error in a change of 23%, against a bar of 9% and 39% for predicting no change", "least_change_taken_as_resolved": "26%"}, "mean bond length": {"bar": "missed, with an error in a change of 2.7% among films, against a bar of 2% and 22% for predicting no change", "least_change_taken_as_resolved": "4%"}, "mean coordination number": {"bar": "missed, with an error in a change of 13% (15% among films), against a bar of 10% and 69% for predicting no change", "least_change_taken_as_resolved": "17%"}}}, "atoms_in_the_cell": {"Al": 10, "Ge": 4, "O": 65, "Si": 21}, "density_g_per_cm3": 2.505, "youngs_modulus_gpa": 71.885, "mean_coordination": 4.114, "mean_bond_length_angstrom": 1.686, "formation_energy_ev_per_atom": -2.846, "bulk_modulus_gpa": 43.666, "shear_modulus_gpa": 29.326, "failures": [], "structure_from_the_learned_potential": {"cubic_cell_side_angstrom": 11.337, "positions_angstrom": {"Al": [[0.49, 10.659, 1.284], [6.259, 6.836, 5.161], [10.117, 9.429, 11.153], [9.133, 1.06, 0.744], [7.982, 0.064, 3.599], [5.732, 5.291, 8.11], [4.642, 3.707, 0.154], [6.61, 1.438, 1.671], [5.026, 7.841, 7.643], [4.105, 2.015, 2.235]], "Ge": [[7.109, 2.543, 9.889], [3.123, 9.282, 5.301], [10.091, 4.301, 5.676], [5.281, 7.687, 1.934]], "O": [[1.803, 0.325, 7.89], [8.058, 4.325, 2.266], [9.678, 4.739, 7.302], [1.628, 9.94, 5.846], [9.777, 2.522, 1.378], [9.398, 9.244, 9.637], [5.536, 7.944, 4.009], [1.484, 5.947, 3.189], [10.962, 2.819, 5.368], [8.685, 9.423, 3.551], [5.504, 2.857, 1.468], [1.934, 7.98, 1.689], [9.523, 0.382, 8.928], [4.519, 9.291, 1.963], [2.74, 7.563, 10.558], [4.697, 6.618, 9.009], [5.119, 3.787, 7.59], [10.338, 11.174, 0.356], [3.939, 8.777, 6.726], [7.395, 5.344, 8.53], [8.739, 9.888, 7.142], [11.178, 9.965, 2.724], [0.655, 9.325, 11.318], [6.448, 10.299, 3.657], [10.598, 4.76, 2.69], [9.237, 0.794, 4.468], [7.337, 8.377, 5.419], [0.87, 2.285, 10.853], [9.55, 8.574, 1.17], [5.263, 7.318, 0.183], [0.471, 4.649, 9.802], [2.228, 2.877, 8.713], [11.265, 9.903, 7.934], [3.007, 0.882, 10.157], [6.767, 1.576, 3.519], [9.764, 6.261, 9.409], [5.914, 1.909, 5.933], [4.178, 2.302, 3.913], [8.707, 7.225, 7.236], [11.068, 2.457, 8.468], [9.78, 4.888, 0.25], [4.143, 1.325, 7.741], [11.171, 0.402, 6.137], [5.536, 6.401, 6.663], [4.958, 0.448, 2.042], [3.888, 10.53, 4.279], [0.288, 6.781, 11.231], [1.796, 0.45, 1.223], [8.759, 2.88, 9.433], [5.869, 3.686, 10.249], [4.004, 6.518, 2.43], [11.02, 5.644, 5.102], [7.016, 8.04, 2.174], [3.801, 5.148, 11.082], [10.54, 7.424, 3.301], [8.016, 0.29, 1.869], [7.458, 1.577, 0.001], [7.495, 6.114, 4.218], [6.564, 1.668, 8.487], [3.188, 2.585, 0.811], [8.641, 3.86, 4.811], [2.668, 7.976, 4.264], [6.131, 3.998, 4.189], [9.081, 1.881, 6.862], [6.522, 8.65, 7.913]], "Si": [[5.707, 2.451, 4.439], [1.445, 7.873, 0.16], [10.084, 1.457, 5.628], [10.017, 8.833, 2.682], [7.61, 4.576, 3.816], [2.566, 7.114, 2.917], [9.559, 1.912, 8.396], [0.798, 3.129, 9.45], [4.114, 6.65, 10.602], [0.838, 10.799, 6.935], [4.88, 10.439, 3.012], [7.834, 8.563, 7.003], [2.802, 1.345, 8.587], [7.113, 8.714, 3.7], [5.443, 2.234, 7.444], [10.728, 5.632, 10.52], [2.164, 1.501, 0.069], [9.734, 10.189, 8.395], [11.238, 5.982, 3.534], [9.568, 4.089, 1.64], [8.852, 5.876, 8.129]]}}, "structure_relaxed_by_dft": {"cubic_cell_side_angstrom": 11.324, "positions_angstrom": {"Al": [[0.488, 10.652, 1.278], [6.242, 6.832, 5.156], [10.097, 9.413, 11.143], [9.115, 1.057, 0.739], [7.97, 0.064, 3.59], [5.72, 5.282, 8.102], [4.631, 3.716, 0.165], [6.601, 1.44, 1.662], [5.023, 7.83, 7.641], [4.095, 2.024, 2.238]], "Ge": [[7.098, 2.556, 9.879], [3.123, 9.272, 5.288], [10.082, 4.294, 5.676], [5.279, 7.674, 1.925]], "O": [[1.794, 0.318, 7.897], [8.041, 4.322, 2.26], [9.665, 4.727, 7.303], [1.628, 9.92, 5.855], [9.762, 2.516, 1.379], [9.371, 9.23, 9.63], [5.523, 7.935, 4.004], [1.487, 5.925, 3.185], [10.951, 2.812, 5.362], [8.676, 9.415, 3.553], [5.495, 2.867, 1.474], [1.934, 7.965, 1.685], [9.502, 0.389, 8.924], [4.517, 9.281, 1.949], [2.731, 7.563, 10.531], [4.69, 6.606, 8.996], [5.127, 3.771, 7.581], [10.32, 11.157, 0.355], [3.955, 8.771, 6.706], [7.383, 5.345, 8.521], [8.73, 9.885, 7.13], [11.172, 9.961, 2.725], [0.648, 9.318, 11.301], [6.436, 10.289, 3.646], [10.574, 4.754, 2.699], [9.233, 0.788, 4.451], [7.321, 8.374, 5.413], [0.87, 2.275, 10.826], [9.546, 8.559, 1.18], [5.25, 7.309, 0.176], [0.471, 4.646, 9.786], [2.231, 2.879, 8.691], [11.245, 9.884, 7.938], [3.026, 0.895, 10.141], [6.77, 1.575, 3.508], [9.753, 6.265, 9.399], [5.94, 1.894, 5.929], [4.182, 2.283, 3.92], [8.706, 7.215, 7.211], [11.054, 2.456, 8.445], [9.769, 4.878, 0.248], [4.137, 1.313, 7.708], [11.15, 0.394, 6.143], [5.532, 6.389, 6.658], [4.954, 0.457, 2.029], [3.872, 10.524, 4.261], [0.283, 6.774, 11.227], [1.802, 0.445, 1.213], [8.748, 2.896, 9.416], [5.852, 3.698, 10.242], [4.005, 6.498, 2.427], [11.016, 5.637, 5.109], [7.014, 8.027, 2.171], [3.776, 5.144, 11.07], [10.538, 7.418, 3.309], [8.004, 0.284, 1.86], [7.448, 1.588, 0.005], [7.487, 6.116, 4.22], [6.551, 1.647, 8.496], [3.187, 2.59, 0.806], [8.629, 3.861, 4.81], [2.66, 7.959, 4.26], [6.121, 3.993, 4.188], [9.058, 1.88, 6.847], [6.524, 8.627, 7.912]], "Si": [[5.711, 2.44, 4.439], [1.441, 7.867, 0.156], [10.071, 1.45, 5.619], [10.013, 8.826, 2.692], [7.597, 4.577, 3.811], [2.566, 7.094, 2.912], [9.542, 1.917, 8.381], [0.799, 3.127, 9.426], [4.099, 6.642, 10.581], [0.834, 10.779, 6.939], [4.871, 10.434, 2.997], [7.83, 8.555, 6.992], [2.805, 1.343, 8.569], [7.104, 8.704, 3.699], [5.447, 2.215, 7.432], [10.715, 5.627, 10.507], [2.17, 1.502, 0.064], [9.714, 10.18, 8.394], [11.229, 5.973, 3.539], [9.553, 4.084, 1.639], [8.841, 5.874, 8.121]]}}, "run_times": ["melt and quench on the learned potential PET-MAD-S 1.6 (with VASP's single points, to correct its pressure), 6 runs (97 to 102 atoms): 4,599 to 6,062 s each on 4 vCPUs (Intel Xeon).", "r²SCAN+rVV10 relaxation in VASP, 6 runs (97 to 102 atoms): 429 to 1,832 s each on 16 vCPUs (AMD EPYC, Intel Xeon).", "r²SCAN response to a field in VASP, 4 runs (97 to 102 atoms): 1,320 to 2,089 s each on 16 vCPUs (AMD EPYC).", "r²SCAN response to a field in VASP (again, by damped steps, as the Born charges had missed their sum rule) (97 atoms): 2,574 s on 16 vCPUs (Intel Xeon).", "r²SCAN+rVV10 force constants in VASP, 4 runs (97 to 102 atoms): 1,057 to 1,954 s each on 16 vCPUs (AMD EPYC, Intel Xeon).", "r²SCAN+rVV10 elastic constants in VASP, 6 runs (97 to 102 atoms): 1,451 to 2,445 s each on 16 vCPUs (AMD EPYC, Intel Xeon).", "HSE06 levels in VASP, 4 runs (97 to 102 atoms): 173 to 198 s each on 16 vCPUs (AMD EPYC).", "r²SCAN optical spectrum in VASP, 4 runs (97 to 102 atoms): 347 to 818 s each on 16 vCPUs (AMD EPYC, Intel Xeon)."]}